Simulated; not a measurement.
{"formula": "BaMg3Sn3", "space_group": "P2_1/m", "property": "relaxed structure and formation energy", "method": {"name": "r²SCAN", "program": "dft", "known_error": "On alloys and other crystals with few anions or none in our tests, it missed measured formation enthalpies by 0.05 eV per atom and volumes by 1.5% on average. Its competing phases and elements may have used any of our builds. Put on one zero, their energies agreed within 0.13 meV per atom in nine of ten, but about one magnetic run in fifty ended in another state."}, "notes": ["A learned potential took the relaxation's first steps, and DFT finished it. No distortion of lower symmetry was looked for, except any that an order of spins or orbitals brings, so the crystal may be unstable against one.", "The values with spin–orbit coupling rest on a further run, with no atom moved. All the others leave it out.", "The hull is built from a list of measured and predicted phases of these elements, in the same method. Most of those were relaxed by a learned potential and then loosely by DFT, which in a few left the potential's cell as it was.", "The states at the Fermi level are averaged over about 0.1 eV.", "A label such as Mg1 counts that element's sites, in the structure's order.", "The formation energy is relative to bcc Ba, hcp Mg and grey Sn.", "Our list of phases has no other structure of this formula, so none was compared.", "r²SCAN puts grey tin, the reference for Sn, about 0.1 eV per atom too far below white tin, the metal (against the real difference in Mehl et al., arXiv:2010.07168). So a metal's formation energy can be about 0.1 eV too high for each Sn atom, as our fit to measured intermetallics also finds, with a wide scatter. That changes its energy above the hull only where elemental Sn is a competing phase."], "values": {"formation_energy_eV_per_atom": -0.37, "energy_above_hull_meV_per_atom": 103, "cohesive_energy_eV_per_atom": 2.79, "band_gap_eV": 0.0, "states_at_fermi_level_per_eV_per_atom": 0.19, "unenhanced_sommerfeld_coefficient_mJ_per_K2_per_mol_of_atoms": 0.44, "density_g_per_cm3": 4.5, "volume_Å3_per_atom": 29.83, "magnetic_order": "none", "formation_energy_with_spin_orbit_eV_per_atom": -0.372, "band_gap_with_spin_orbit_eV": 0.0, "states_at_fermi_level_with_spin_orbit_per_eV_per_atom": 0.17, "dimensions_of_bonding": 3, "is_polar": false, "nearest_neighbours_Å": {"Mg–Sn": 2.83, "Ba–Sn": 3.57}, "neighbours": {"Ba": "8 Sn at 3.57 to 3.85 Å and 6 Mg at 3.88 to 4.14 Å", "Mg1": "5 Sn at 2.83 to 3.10 Å, 3 Mg (2 at 3.25 and 1 at 3.56 Å) and 2 Ba at 3.88 Å", "Mg2": "4 Sn (2 at 2.90, 1 at 2.98 and 1 at 3.24 Å), 5 Mg (2 at 3.23, 2 at 3.25 and 1 at 3.56 Å) and 1 Ba at 4.06 Å", "Mg3": "4 Sn (2 at 2.87, 1 at 2.99 and 1 at 3.01 Å), 2 Mg at 3.17 Å and 3 Ba (1 at 4.02 and 2 at 4.14 Å)", "Sn1": "4 Mg (1 at 2.83, 2 at 2.87 and 1 at 3.01 Å), 1 Sn at 3.51 Å and 3 Ba (1 at 3.57 and 2 at 3.66 Å)", "Sn2": "5 Mg at 2.90 to 3.24 Å, 2 Sn at 3.15 and 3.51 Å and 2 Ba at 3.73 Å", "Sn3": "4 Mg (1 at 2.88, 1 at 2.98 and 2 at 3.10 Å), 3 Sn (1 at 3.15 and 2 at 3.19 Å) and 3 Ba (2 at 3.84 and 1 at 3.85 Å)"}, "lowest_mixture_of_other_formulas": [{"formula": "BaMg4Sn3", "space_group": "P4/mmm", "share_of_atoms": 0.857, "formation_energy_eV_per_atom": -0.464, "structure_is_by_analogy": true}, {"formula": "BaSn2", "space_group": "P-3m1", "share_of_atoms": 0.107, "formation_energy_eV_per_atom": -0.696, "structure_is_from": "the Materials Project"}, {"formula": "Sn", "share_of_atoms": 0.036}], "energy_above_that_mixture_meV_per_atom": 103}, "structure": {"cell": {"a": 7.891, "b": 4.983, "c": 10.654, "beta": 94.5}, "sites": [["Ba", "2e", 0.0688, 0.25, 0.2011], ["Mg", "2e", 0.2235, 0.25, 0.6383], ["Mg", "2e", 0.5246, 0.25, 0.4066], ["Mg", "2e", 0.6228, 0.25, 0.9918], ["Sn", "2e", 0.2509, 0.25, 0.9045], ["Sn", "2e", 0.5907, 0.25, 0.7107], ["Sn", "2e", 0.8805, 0.25, 0.5237]], "relaxed_in": "r²SCAN", "before_relaxation": {"source": "a calculated one from the Alexandria database", "space_group": "P2_1/m", "cell": {"a": 7.93, "b": 4.993, "c": 10.664, "beta": 93.98}, "sites": [["Ba", "2e", 0.0677, 0.25, 0.2015], ["Mg", "2e", 0.2255, 0.25, 0.6334], ["Mg", "2e", 0.5198, 0.25, 0.4065], ["Mg", "2e", 0.6211, 0.25, 0.997], ["Sn", "2e", 0.249, 0.25, 0.9022], ["Sn", "2e", 0.5897, 0.25, 0.7157], ["Sn", "2e", 0.8769, 0.25, 0.5258]]}}, "notes_on_the_results": {"notes": ["No moments survive from a start with parallel spins.", "It has no gap, as the valence and conduction bands overlap, by at least 0.51 eV.", "With spin–orbit coupling it has no gap, as the valence and conduction bands overlap by at least 0.46 eV. Without it there is none, as they overlap by at least 0.51 eV. The two overlaps come from different k-points, so a change in them needn't all be the coupling's."]}, "run_times": {"relaxation_and_ground_state": ["The learned potential PET-MAD, first guess at the structure, which DFT may not use (14 atoms): 10 s on 4 vCPUs (Intel Xeon).", "r²SCAN single point, 2 runs (14 atoms): 20 s (90 k-points, light settings) and 21 s (24 k-points, spin-polarised) on 4 vCPUs (AMD EPYC).", "r²SCAN single point, 2 runs (14 atoms): 12 s (90 k-points, spin-polarised, light settings) and 14 s (200 k-points) on 16 vCPUs (AMD EPYC).", "r²SCAN relaxation, 2 runs (14 atoms): 25 s (200 k-points, 5 steps) and 30 s (96 k-points, 8 steps) on 16 vCPUs (AMD EPYC).", "r²SCAN single point with band energies, 3 runs (14 atoms, 108 k-points): from 16 s (bands at 30 k-points) to 27 s (bands at 180 k-points) on 16 vCPUs (AMD EPYC), summing to 59 s.", "r²SCAN single point with density of states (14 atoms, 48 k-points, 384-point k-mesh for the density of states): 20 s on 16 vCPUs (AMD EPYC).", "r²SCAN+SOC single point with density of states (14 atoms, 48 k-points, 384-point k-mesh for the density of states): 54 s on 16 vCPUs (AMD EPYC).", "r²SCAN+SOC single point with band energies (14 atoms, 48 k-points, bands at 15 k-points): 20 s on 16 vCPUs (AMD EPYC).", "Together these used 66 vCPU-minutes."]}}